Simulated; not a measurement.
{"formula": "Cs2NaVCl6", "space_group": "Fm-3m", "property": "band gap and magnetic moments under pressure", "method": {"name": "r²SCAN+U+rVV10 (U = 1 eV on V), from cells of slightly less and more volume with the shape and atoms relaxed, at 0 K", "program": "dft", "known_error": "In our tests of r²SCAN on nine mostly stiff crystals without moments, the gap's dE/d ln V was on average 1.0 eV from the measured one and its dE/dP 7 meV per GPa, though a soft crystal's error per GPa can be many times that, and those tests say nothing of a magnet's slopes."}, "notes": ["The remaining notes are on the crystal's structure and ground state.", "In our tests on five chlorides and bromides, the gap in r²SCAN with a U was up to 1.5 eV too narrow.", "r²SCAN+U+rVV10 can choose the wrong magnetic order, or give one to a crystal that really has none."], "caution": "Some of these results are doubtful; see the notes after them.", "values": {"gap_slope_with_pressure_meV_per_GPa": -30.7, "gap_slope_with_log_volume_eV": 0.84, "least_direct_gap_slope_with_log_volume_eV": 0.48, "log_moment_slope_with_log_volume": 0.06, "hydrostatic_bulk_modulus_GPa": 27.3}, "structure": {"cell": {"a": 10.259}, "sites": [["Cs", "8c", 0.25, 0.25, 0.25], ["Na", "4a", 0, 0, 0], ["V", "4b", 0.5, 0.5, 0.5], ["Cl", "24e", 0.2664, 0, 0]], "relaxed_in": "r²SCAN+U+rVV10 (U = 1 eV on V)", "starting_structure": "a measured one from the Crystallography Open Database"}, "ground_state": {"method": "r²SCAN+U+rVV10", "program": "dft", "energy_above_hull_meV_per_atom": 0, "band_gap_eV": 1.51, "magnetic_order": "ferromagnetic", "kind_of_order_is_decided_in_this_method": false}, "notes_on_the_results": {"notes": ["With 2% less and more volume (steps of 0.02 in ln V), and the shape and atoms relaxed, in the same magnetic order, the pressure changes by +0.58 and −0.51 GPa, which is a bulk modulus of 27.3 GPa.", "The r²SCAN+U+rVV10 gap changes by −17 meV when squeezed and by +16 meV when stretched, so dE/d ln V is 0.84 eV and dE/dP is −30.7 meV per GPa.", "The least direct gap changes by −10 meV when squeezed and by +9 meV when stretched, so its dE/d ln V is 0.48 eV and its dE/dP is −17.7 meV per GPa.", "The integral of the spin density's size, which is 0.23 μB per atom, changes by −0.12% when squeezed and by +0.11% when stretched, so d ln m/d ln V is 0.06. The net moment doesn't change.", "A slope of under 1 eV in the volume is within the method's error, so even its sign is unsure.", "The remaining notes are on the crystal's structure and ground state.", "The magnetic order is undecided, since the lowest states are too close to rank with confidence. The spins lie 7.3 Å or more apart and hardly couple, so they would be paramagnetic at all but the lowest temperatures.", "The gap depends on the order: in r²SCAN+U+rVV10 and on the same k-points, another state, with opposed spins and no net moment, has a gap that is 0.11 eV wider."]}, "run_times": {"this_property": ["r²SCAN+U+rVV10 relaxation in a fixed cell, 5 runs (10 atoms, 5×5×5 k-mesh, spin-polarised): from 8 s (1 step) to 23 s (3 steps) on 16 vCPUs (AMD EPYC), summing to 70 s.", "r²SCAN+U+rVV10 single point with band energies, 3 runs (10 atoms, 5×5×5 k-mesh, bands at 14 k-points, spin-polarised): 8 to 11 s each on 16 vCPUs (AMD EPYC), summing to 29 s.", "Together these used 26 vCPU-minutes."]}}